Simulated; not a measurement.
{"formula": "Mg6GaGe2", "space_group": "Immm", "property": "surface energy and work function", "of": {"face": "(0 1 3)", "termination": "3 Mg, with GaGe2 at 0.94 Å beneath it as cut"}, "method": {"name": "r²SCAN on a slab", "program": "dft", "known_error": "In our r²SCAN tests, work functions were 0.2 eV too low on average and up to 0.7 (37 faces of 16 crystals), and five elements' mean surface energies within 21% of measurement; compounds' are untested."}, "notes": ["The surface stress is rough: in our test on one face of a metal, it went from 0.8 to 1.9 N/m with the mesh and the thickness.", "The cut breaks 17.0 Mg–Mg (3.17 to 3.21 Å), 7.6 Mg–Ge (2.78 Å) and 3.8 Mg–Ga (2.77 Å) bonds per nm², for the two new faces together.", "The slab is bare and stoichiometric. A learned potential (PET-OMat) chose its cut and starting positions, from which r²SCAN relaxed it. A reconstruction may have been missed, and no other thickness was tried."], "structure": {"cell": {"a": 4.481, "b": 6.429, "c": 13.632}, "sites": [["Mg", "4g", 0, 0.2531, 0], ["Mg", "8l", 0, 0.2515, 0.3341], ["Ga", "2b", 0, 0.5, 0.5], ["Ge", "4j", 0.5, 0, 0.3327]], "relaxed_in": "r²SCAN", "starting_structure": "a calculated one, made by putting other elements into a structure from the Materials Project or the Crystallography Open Database and relaxing it with the learned potential PET-OMat", "slab": {"atoms": 27, "thickness_A": 11.1, "surface_cell": {"a": 4.48, "b": 12.02, "gamma": 79.3}}}, "values": {"surface_energy_J_per_m2": 0.69, "work_function_eV": 3.65, "tensile_surface_stress_averaged_over_directions_N_per_m": 0.8, "outer_atoms_move_out_from_slab_middle_A": {"Mg": {"least": -0.21, "greatest": -0.05}}}, "ground_state": {"method": "r²SCAN", "program": "dft", "energy_above_hull_meV_per_atom": 31, "magnetic_order": "none"}, "run_times": {"this_property": ["The learned potential PET-OMat, first guess at the structure, which DFT may not use (9 atoms): 11 s on 4 vCPUs (Intel Xeon).", "The learned potential PET-OMat, screening and relaxations of candidate slabs, 4 runs (at most 112 atoms): from 56 s (1 face) to 7.2 min (14 faces) on 16 vCPUs (AMD EPYC), summing to 10 min.", "r²SCAN relaxation in a fixed cell, 2 runs (cell with vacuum, 4 steps): 37 s (18 atoms, 54 k-points) and 2.9 min (27 atoms, 27 k-points) on 4 vCPUs (Intel Xeon).", "r²SCAN relaxation in a fixed cell, 2 runs (cell with vacuum): 58 s (27 atoms, 45 k-points, 6 steps) and 67 s (36 atoms, 27 k-points, 5 steps) on 16 vCPUs (Intel Xeon).", "r²SCAN single point, 4 runs: from 88 s (18 atoms, 117 k-points, cell with vacuum) to 2.7 min (27 atoms, 65 k-points, cell with vacuum) on 4 vCPUs (Intel Xeon 6975P-C), summing to 7.8 min.", "r²SCAN single point, 4 runs: from 44 s (9 atoms, 1,092 k-points) to 2.1 min (18 atoms, 650 k-points) on 16 vCPUs (Intel Xeon), summing to 5.3 min.", "Together these used 5.5 vCPU-hours.", "These runs were for 4 cuts of its faces together."]}}